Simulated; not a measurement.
{"formula": "Eu2(HPO3)3", "space_group": "P-1", "property": "Bader charges", "method": {"name": "r²SCAN, with Bader's analysis of the density", "program": "our DFT code", "known_error": "In our tests on over 100 crystals, our DFT code's and VASP's mean charges of an element differed by 0.01 e in the median, and by about 0.3 e at most, in perchlorates, where our DFT code's match a calculation with all the electrons."}, "notes": ["A Bader charge is not an oxidation state: in a salt it's usually smaller, and in an alloy it also counts how the atoms share the space.", "Our own script averages the atoms' charges, and gives any maximum of the density on a bond between two like atoms of a non-metal or metalloid to those atoms.", "The remaining notes are on the crystal's structure and ground state.", "r²SCAN puts Eu's filled 4f levels too high, which narrows the gap of a compound of divalent Eu or closes it, and its volume can be 5% too small. It also binds trivalent Eu too weakly, by about 0.6 eV for each Eu atom beyond its usual error, in our test against measurement.", "Beside the open 4f shell of trivalent Ce, Eu or Yb, the gap in r²SCAN usually opens at the 4f levels, and was 4 to 8 times too narrow in our tests on five oxides.", "r²SCAN can choose the wrong magnetic order, or give one to a crystal that really has none."], "caution": "The crystal's structure or ground state is in some doubt; see the notes after the results.", "values": {"mean_charges_e": {"Eu": 2.25, "H": -0.58, "P": 3.67, "O": -1.53}, "mean_basin_volumes_Å3": {"Eu": 15.1, "H": 9.7, "P": 3.7, "O": 16.9}}, "structure": {"cell": {"a": 7.089, "b": 8.22, "c": 9.294, "alpha": 71.44, "beta": 69.19, "gamma": 64.7}, "sites": [["Eu", "2i", 0.1673, 0.2697, 0.4059], ["Eu", "2i", 0.2226, 0.7456, 0.8123], ["H", "2i", 0.2332, 0.2401, 0.7994], ["H", "2i", 0.4334, 0.126, 0.9941], ["H", "2i", 0.4604, 0.6635, 0.3455], ["P", "2i", 0.0545, 0.231, 0.7752], ["P", "2i", 0.33, 0.2934, 0.044], ["P", "2i", 0.3693, 0.7829, 0.4504], ["O", "2i", 0.0238, 0.5983, 0.3491], ["O", "2i", 0.1012, 0.3048, 0.1439], ["O", "2i", 0.139, 0.0657, 0.6959], ["O", "2i", 0.1063, 0.7842, 0.0672], ["O", "2i", 0.1657, 0.747, 0.5658], ["O", "2i", 0.3396, 0.4397, 0.8969], ["O", "2i", 0.3229, 0.9767, 0.3572], ["O", "2i", 0.4448, 0.2893, 0.1582], ["O", "2i", 0.4777, 0.2699, 0.4459]], "relaxed_in": "r²SCAN", "starting_structure": "a calculated one from the Materials Project"}, "ground_state": {"method": "r²SCAN", "program": "our DFT code", "energy_above_hull_meV_per_atom": 61, "magnetic_order": "ferromagnetic", "kind_of_order_is_decided_in_this_method": false}, "notes_on_the_results": {"notes": ["The remaining notes are on the crystal's structure and ground state.", "Its Eu has a moment of about 6 μB, which marks it as trivalent, or nearly so. The real trivalent ion has no moment in its ground state, since its orbital moment, which is left out here, cancels its spin. r²SCAN also puts its one empty majority-spin 4f level at or just above the Fermi level, which closes any real gap or makes it far too narrow.", "The magnetic order is undecided, since the lowest states are too close to rank with confidence."]}, "run_times": {"this_property": ["Our DFT code, r²SCAN single point with Bader charges (34 atoms, 96 k-points, spin-polarised): 3.8 min on 16 vCPUs (Intel Xeon)."]}}